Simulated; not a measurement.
{"formula": "Y4Mg3Ag10", "space_group": "Cmce", "property": "electric field gradients and quadrupole couplings", "method": {"name": "r²SCAN", "program": "dft", "known_error": "In our tests on 74 crystals, 83 quadrupole couplings of various elements lay typically 10% from the measured ones, and within 25% four times in five, though small ones can be far off."}, "notes": ["The gradients are for atoms at rest. Vzz is the tensor's principal value of largest size. A coupling is the size of eQVzz/h, for the isotope's tabulated quadrupole moment Q (Stone, IAEA, INDC(NDS)-0833, 2021). A site's number counts its element's sites in the structure's order."], "caution": "Some of these results are doubtful; see the notes after them.", "values": {"sites": {"Y1": {"Vzz_1e21_V_per_m2": 2.27, "asymmetry": 0.66}, "Y2": {"Vzz_1e21_V_per_m2": -2.22, "asymmetry": 0.26}, "Mg1": {"Vzz_1e21_V_per_m2": -0.91, "asymmetry": 0.22, "Vzz_axis": "along a", "isotope": "25Mg", "quadrupole_coupling_size_MHz": 4.36, "highest_NQR_line_MHz": 1.29}, "Mg2": {"Vzz_1e21_V_per_m2": 0.17, "asymmetry": 0.92, "Vzz_axis": "at 69° to its shortest bond (to Ag)", "isotope": "25Mg", "quadrupole_coupling_size_MHz": 0.796, "highest_NQR_line_MHz": 0.213}, "Ag1": {"Vzz_1e21_V_per_m2": 4.08, "asymmetry": 0.01}, "Ag2": {"Vzz_1e21_V_per_m2": -5.55, "asymmetry": 0.32}, "Ag3": {"Vzz_1e21_V_per_m2": -3.42, "asymmetry": 0.58}}}, "structure": {"cell": {"a": 13.736, "b": 10.05, "c": 10.159}, "sites": [["Y", "8d", 0.3006, 0, 0], ["Y", "8f", 0, 0.1963, 0.2976], ["Mg", "4a", 0, 0, 0], ["Mg", "8e", 0.25, 0.2312, 0.25], ["Ag", "8f", 0, 0.0974, 0.5964], ["Ag", "16g", 0.1396, 0.2063, 0.0204], ["Ag", "16g", 0.1404, 0.0289, 0.794]], "relaxed_in": "r²SCAN", "starting_structure": "a calculated one from the Materials Cloud three-dimensional crystals database, as copied in the data set Massive Atomic Diversity"}, "ground_state": {"method": "r²SCAN", "program": "dft", "energy_above_hull_meV_per_atom": 0, "magnetic_order": "none"}, "notes_on_the_results": {"notes": ["At Mg2, a coarser mesh of k-points changes the gradient by 18%.", "At Y1, Y2, Ag1, Ag2 and Ag3, a coarser mesh of k-points may change the gradient by up to a quarter, or by 0.04 × 10²¹ V/m² where it is small.", "Where the asymmetry is near 1, Vzz's sign and axis say little."]}, "run_times": {"this_property": ["r²SCAN single point with electric field gradients, 2 runs (34 atoms): 28 s (72 k-points) and 49 s (144 k-points) on 16 vCPUs (AMD EPYC)."]}}